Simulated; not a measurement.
{"formula": "Ba2SnGe3", "space_group": "Fmmm", "property": "optical response and colour of a metal", "method": {"name": "r²SCAN", "program": "dft", "known_error": "In our tests on 21 metals, its reflectance near 633 nm missed the measured one by 4 percentage points in the median, but by 19 to 28 in copper, TiN and AuAl₂, and in an earlier test by 38 in VN."}, "notes": ["The spectrum is that of independent particles, without local fields or spin–orbit coupling. The free electrons' damping isn't calculated, but taken as 0.1 eV. The transitions between bands are smeared by 0.1 eV, and their lifetimes, which would smooth peaks and dips, are left out.", "A reflectance is a flat surface's at normal incidence, and the colour is that of its mirror reflection in daylight. They and ε are means over polarisations. The film is free-standing and has that mean ε, and the sunlight is AM1.5G. The sphere is far smaller than the wavelength, and a value for a range is a mean over photon energy. The dip is the lowest clear local minimum from 390 to 750 nm, and its place is only rough.", "The lowest plasmon is taken as the first energy at which ε₁ rises through zero with an ε₂ under 2, or under 5 if that zero is sharp. The strongest peak of energy loss can lie far higher. Over 8 eV ε₁ often grazes zero, so the plasmon can be many eV wide, and another zero could have counted. Its energy hasn't been tested against measurement."], "values": {"unscreened_plasma_energy_of_free_electrons_eV": 3.8, "least_unscreened_plasma_energy_over_polarisations_eV": 2.66, "polarisation_of_plasmon_and_onset": "along c", "lowest_plasmon_eV": 11.02, "interband_onset_eV": null, "reflectance_percent": {"450 nm": 42, "550 nm": 37, "633 nm": 39, "650 nm": 39}, "permittivity_at_633_nm": {"ε1": 1.4, "ε2": 9.6}, "dip_in_reflectance": {"wavelength_nm": 540, "reflectance_percent": 37}, "interband_ε2": {"0.5 eV": 43, "0.75 eV": 33, "1 eV": 19, "1.25 eV": 13, "1.5 eV": 11, "2 eV": 9.3, "3 eV": 11, "5 eV": 6.4}, "colour_CIELAB": {"L*": 68, "a*": 2, "b*": -4, "C*": 5}, "sunlight_absorbed_by_an_opaque_piece_percent": 51, "daylight_through_a_10_nm_film_percent": 41, "width_of_hyperbolic_range_eV": 0.0, "absorption_of_a_small_sphere_in_water_um2_per_um3": {"400 to 700 nm": 14, "700 to 1350 nm": 11}, "mean_interband_ε2_from_800_to_2500_nm": 23}, "structure": {"cell": {"a": 8.658, "b": 9.925, "c": 17.194}, "sites": [["Ba", "8f", 0.25, 0.25, 0.25], ["Ba", "8h", 0, 0.2478, 0], ["Sn", "8i", 0, 0, 0.1645], ["Ge", "8i", 0, 0, 0.3418], ["Ge", "16n", 0.2393, 0, 0.4254]], "relaxed_in": "r²SCAN", "starting_structure": "a calculated one from the Alexandria database"}, "ground_state": {"method": "r²SCAN", "program": "dft", "energy_above_hull_meV_per_atom": 103, "magnetic_order": "none"}, "notes_on_the_results": {"notes": ["The free electrons' plasma energy is 3.80 eV (3.9 along a, 2.7 along b and 4.6 along c). The plasmon is given for light polarised along c, where the crystal conducts best. That polarisation's ε₁ first rises through zero at 2.41 eV, but with an ε₂ of 13 that is too damped to count as a plasmon. The lowest zero that is sharp, or has little loss, is the plasmon at 11.02 eV.", "Up to 8 eV, the mean ε₂ of the transitions between bands has a local peak of 13 at 2.6 eV. For light polarised along c, the ε₂ of the transitions between bands is already over 1 at 0.3 eV, the lowest energy that is looked at, so no onset is given. A clear window, in which it stays under 1 just above the plasmon, is looked for only where the plasmon lies under 5 eV.", "At 633 nm, by axis, ε is 6.6 + 13i along a, 3.9 + 3.0i along b and −6.4 + 13i along c. Depending on the polarisation, it reflects 41% along a, 17% along b and 59% along c, a contrast of 42 points.", "Between 0.5 and 5 eV, a small sphere of it in water absorbs with its most prominent peak at 1.39 eV, where its cross-section for each volume is 15 μm² per μm³ and ε is −1.6 + 4.7i for the polarisation that absorbs most. By 5 eV that cross-section has risen further, to 81. The sphere's plasmon needs ε₁ near −3.5 and a small ε₂.", "From 2.53 eV to 5.77 eV, ε₁ is negative for one polarisation and positive for another, and that is the widest of several such stretches. But to count as hyperbolic it has to be larger in size than ε₂ in both, and no such range is 0.05 eV wide. Within that stretch it comes nearest at 4.24 eV, where ε is −4.0 + 8.3i along a, 4.8 + 8.2i along b and −4.4 + 7.6i along c."]}, "run_times": {"this_property": ["r²SCAN single point with independent-particle optics (12 atoms, 189 k-points, 198 bands, k·p interpolation between the k-points): 3.7 min on 4 vCPUs (AMD EPYC)."]}}